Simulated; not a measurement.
{"formula": "Nb3SeCl7", "space_group": "P3m1", "property": "band gap", "method": {"name": "HSE06, without phonons or spin–orbit coupling, but for the values that name the coupling", "program": "dft", "known_error": "We have no test on such crystals, and in our tests on other compounds of early transition metals HSE06 was usually wider than the measured gap, mostly an edge of absorption, by 0.4 to 1.0 eV."}, "values": {"band_gap_eV": 1.66, "gap_type": "direct", "valence_top_at": "M", "conduction_bottom_at": "M", "least_direct_gap_eV": 1.66, "band_gap_with_spin_orbit_eV": 1.66}, "structure": {"cell": {"a": 6.828, "c": 6.239}, "sites": [["Nb", "3d", 0.1394, 0.8606, 0], ["Se", "1a", 0, 0, 0.3031], ["Cl", "1b", "1/3", "2/3", 0.7809], ["Cl", "3d", 0.5002, 0.4998, 0.2138], ["Cl", "3d", 0.8317, 0.1683, 0.7497]], "relaxed_in": "r²SCAN+rVV10", "starting_structure": "a calculated one, made by putting other elements into a structure from the Materials Project or the Crystallography Open Database and relaxing it with the learned potential PET-OMat"}, "ground_state": {"method": "r²SCAN+rVV10", "program": "dft", "energy_above_hull_meV_per_atom": 0, "band_gap_eV": 0.97, "magnetic_order": "none"}, "notes_on_the_results": {"notes": ["Spin–orbit coupling doesn't change the gap in r²SCAN on this structure, and so is taken not to change HSE06's."]}, "run_times": {"this_property": ["HSE06 single point with band energies (11 atoms, 80 k-points, bands at 4 k-points): 61 s on 16 vCPUs (Intel Xeon).", "r²SCAN single point, 2 runs (11 atoms): 7 s (48 k-points) and 10 s (180 k-points) on 4 vCPUs (AMD EPYC).", "r²SCAN single point with band energies (11 atoms, 5×5×5 k-mesh, bands at 93 k-points): 8 s on 16 vCPUs (AMD EPYC).", "r²SCAN single point with band energies (11 atoms, 5×5×5 k-mesh, bands at 7 k-points): 11 s on 4 vCPUs (Intel Xeon).", "r²SCAN+SOC single point with band energies (11 atoms, 80 k-points, with a search for the band edges over many further k-points): 33 s on 16 vCPUs (Intel Xeon).", "Together these used 29 vCPU-minutes.", "Of these, the runs added for a study of the band edges with spin–orbit coupling (methods run: r²SCAN, r²SCAN+SOC) used 13 vCPU-minutes.", "A calculation may also rest on runs that weren't added for it."]}}